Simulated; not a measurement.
{"formula": "KCaNpBr6", "space_group": "P-31c", "property": "relaxed structure and formation energy", "method": {"name": "r²SCAN+U (U = 1 eV on Np)", "program": "dft", "known_error": "On 18 oxides and halides of Np and Pu in our tests, each left out of the fit of its elements' energies, it missed measured formation enthalpies by 0.04 eV per atom on average, but, partly against estimated enthalpies, it put some halides 0.05 to 0.27 too low."}, "notes": ["A learned potential took the relaxation's first steps, and DFT finished it. No distortion of lower symmetry was looked for, except any that an order of spins or orbitals brings, so the crystal may be unstable against one.", "The values with spin–orbit coupling rest on a further run, with no atom moved and the spins started along c. All the others leave it out.", "The hull is built from a list of measured and predicted phases of these elements, in the same method. Most of those were relaxed by a learned potential and then loosely by DFT, which in a few left the potential's cell as it was.", "The energies of the metals with a U, and of O₂, F₂ and Cl₂, each have a shift that is fitted to measured formation enthalpies.", "In our tests on halides, partly against estimated enthalpies, the method favoured trivalent Np too much, by up to 0.25 eV per atom, which bears on the energy above the hull.", "The formation energy is relative to bcc K, fcc Ca, Np's fitted energy and solid Br₂.", "Our list of phases has no other structure of this formula, so none was compared.", "The moments on neptunium are the spins alone, without the orbital moment, which opposes the spin and is usually as large or larger. The real moments on neptunium, and their order, may be quite different, or they may vanish.", "Neptunium has no stable isotope, so this crystal is radioactive.", "The formation energy isn't corrected for spin–orbit coupling.", "In our tests on NpO₂ and PuO₂, the gap in r²SCAN+U was 0.9 to 1.4 eV too narrow (against the measured gaps in McCleskey et al., J. Appl. Phys. 113, 013515, 2013).", "With spin–orbit coupling a gap in r²SCAN+U is usually too narrow, so it needn't be nearer the real one than the gap without.", "r²SCAN+U can choose the wrong magnetic order, or give one to a crystal that really has none."], "caution": "Some of these results are doubtful; see the notes after them.", "values": {"formation_energy_eV_per_atom": -2.085, "energy_above_hull_meV_per_atom": 24, "band_gap_eV": 2.85, "gap_is_direct": false, "least_direct_gap_eV": 2.87, "density_g_per_cm3": 3.84, "volume_Å3_per_atom": 38.21, "magnetic_order": "ferromagnetic", "kind_of_order_is_decided_in_this_method": false, "net_moment_μB_per_formula_unit": 4.0, "band_gap_with_spin_orbit_eV": 2.72, "dimensions_of_bonding": 3, "is_polar": false, "nearest_neighbours_Å": {"Ca–Br": 2.9, "Np–Br": 2.92, "K–Br": 3.31}, "neighbours": {"K": "6 Br at 3.31 Å [KBr₆ octahedron]", "Ca": "6 Br at 2.90 Å [CaBr₆ octahedron, angles 83 to 94°]", "Np": "6 Br at 2.92 Å [NpBr₆ octahedron, angles 82 to 94°]", "Br": "1 Ca at 2.90 Å, 1 Np at 2.92 Å and 1 K at 3.31 Å"}, "lowest_mixture_of_other_formulas": [{"formula": "K2NpBr5", "space_group": "Pnma", "share_of_atoms": 0.444, "formation_energy_eV_per_atom": -2.023, "structure_is_by_analogy": true}, {"formula": "CaBr2", "space_group": "R-3m", "share_of_atoms": 0.333, "formation_energy_eV_per_atom": -2.313, "structure_is_from": "Alexandria"}, {"formula": "NpBr3", "space_group": "P6_3/m", "share_of_atoms": 0.222, "formation_energy_eV_per_atom": -1.975, "structure_is_from": "the Materials Project"}], "energy_above_that_mixture_meV_per_atom": 24}, "structure": {"cell": {"a": 7.557, "c": 13.907}, "sites": [["K", "2b", 0, 0, 0], ["Ca", "2c", "1/3", "2/3", 0.25], ["Np", "2d", "2/3", "1/3", 0.25], ["Br", "12i", -0.0021, 0.3621, 0.6335]], "relaxed_in": "r²SCAN+U (U = 1 eV on Np)", "before_relaxation": {"source": "a calculated one from the Alexandria database", "space_group": "P-31c", "cell": {"a": 7.557, "c": 14.369}, "sites": [["K", "2b", 0, 0, 0], ["Ca", "2c", "1/3", "2/3", 0.25], ["Np", "2d", "2/3", "1/3", 0.25], ["Br", "12i", 0.0015, 0.3673, 0.6359]]}}, "notes_on_the_results": {"notes": ["Through its 6 Br, Ca shares edges with 3 Np. Through its 6 Br, Np shares edges with 3 Ca. That count leaves out K.", "The CaBr₂ in the mixture lies 8 meV per atom below a measured form, which is in space group Pnnm (COD 4031227).", "The magnetic order is undecided, since the lowest states are too close to rank with confidence. The spins lie 7.6 Å or more apart and hardly couple, so they would be paramagnetic at all but the lowest temperatures.", "Occupations of the f shells' natural orbitals, out of 1 for each spin, with U = 1 eV on Np: Np, majority 1.00 × 4, 0.04, 0.02 × 2 and minority 0.04, 0.03 × 2, 0.01 × 3, 0.00. These 5f orbitals are found without spin–orbit coupling, which would mix them, so the real states are combinations of them.", "The electrons with a U may settle in several states, and this is the lowest that a search found in this cell.", "The band gap is indirect, from Γ to M. Both edges of the gap belong to the majority spin. The least direct gap within one spin lies at Γ."]}, "run_times": {"relaxation_and_ground_state": ["The learned potential PET-OMat, first guess at the structure, which DFT may not use (18 atoms): 9 s on 4 vCPUs (AMD EPYC).", "r²SCAN+U single point, 8 runs (18 atoms, spin-polarised): from 35 s (12 k-points, light settings) to 96 s (18 k-points) on 4 vCPUs (Intel Xeon), summing to 7.5 min.", "r²SCAN+U single point, 4 runs (36 atoms, spin-polarised, light settings): from 18 s (6 k-points) to 48 s (16 k-points) on 16 vCPUs (Intel Xeon), summing to 2.0 min.", "r²SCAN+U search for the lowest filling of the orbitals, 2 runs (18 atoms, spin-polarised, light settings): 30 s (4 k-points) and 31 s (2×2×2 k-mesh) on 4 vCPUs (Intel Xeon).", "r²SCAN+U relaxation, 3 runs (18 atoms, spin-polarised): from 68 s (75 k-points, 2 steps) to 95 s (18 k-points, 8 steps) on 16 vCPUs (Intel Xeon), summing to 4.2 min.", "r²SCAN+U single point with band energies, 3 runs (18 atoms, spin-polarised): from 31 s (12 k-points, bands at 12 k-points) to 63 s (75 k-points, bands at 30 k-points) on 16 vCPUs (Intel Xeon), summing to 2.3 min.", "r²SCAN+U+SOC single point with band energies, 2 runs (18 atoms, 12 k-points): 3.2 min (bands at 12 k-points) and 17 min (with a search for the band edges over many further k-points) on 16 vCPUs (Intel Xeon).", "Together these used 8.4 vCPU-hours."]}}